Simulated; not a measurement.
{"formula": "C12H10CrO3S", "space_group": "P2_1", "property": "electric field gradients and quadrupole couplings", "method": {"name": "r²SCAN+rVV10", "program": "dft", "known_error": "In our tests on 74 crystals, 83 quadrupole couplings of various elements lay typically 10% from the measured ones, and within 25% four times in five, though small ones can be far off."}, "notes": ["The gradients are for atoms at rest. Vzz is the tensor's principal value of largest size. A coupling is the size of eQVzz/h, for the isotope's tabulated quadrupole moment Q (Stone, IAEA, INDC(NDS)-0833, 2021). A site's number counts its element's sites in the structure's order.", "Our tests had no ²H. Where water or a CH₃, NH₃ or NH₄ group turns, a measured coupling is an average, and can be far smaller.", "The remaining notes are on the crystal's structure and ground state.", "In a crystal of molecules, the gap in r²SCAN+rVV10 was typically 35 to 45% narrower than by G₀W₀ in our tests."], "values": {"sites": {"Cr": {"Vzz_1e21_V_per_m2": 3.59, "asymmetry": 0.26, "isotope": "53Cr", "quadrupole_coupling_size_MHz": 13.0, "highest_NQR_line_MHz": 6.58}, "H1": {"Vzz_1e21_V_per_m2": 2.74, "asymmetry": 0.03, "isotope": "2H", "quadrupole_coupling_size_MHz": 0.19, "highest_NQR_line_MHz": 0.144}, "H2": {"Vzz_1e21_V_per_m2": 2.72, "asymmetry": 0.01, "isotope": "2H", "quadrupole_coupling_size_MHz": 0.188, "highest_NQR_line_MHz": 0.141}, "H3": {"Vzz_1e21_V_per_m2": 2.81, "asymmetry": 0.06, "isotope": "2H", "quadrupole_coupling_size_MHz": 0.194, "highest_NQR_line_MHz": 0.149}, "H4": {"Vzz_1e21_V_per_m2": 2.76, "asymmetry": 0.05, "isotope": "2H", "quadrupole_coupling_size_MHz": 0.191, "highest_NQR_line_MHz": 0.145}, "H5": {"Vzz_1e21_V_per_m2": 2.84, "asymmetry": 0.06, "isotope": "2H", "quadrupole_coupling_size_MHz": 0.196, "highest_NQR_line_MHz": 0.15}, "H6": {"Vzz_1e21_V_per_m2": 2.89, "asymmetry": 0.07, "isotope": "2H", "quadrupole_coupling_size_MHz": 0.2, "highest_NQR_line_MHz": 0.154}, "H7": {"Vzz_1e21_V_per_m2": 2.71, "asymmetry": 0.02, "isotope": "2H", "quadrupole_coupling_size_MHz": 0.187, "highest_NQR_line_MHz": 0.141}, "H8": {"Vzz_1e21_V_per_m2": 2.81, "asymmetry": 0.03, "isotope": "2H", "quadrupole_coupling_size_MHz": 0.195, "highest_NQR_line_MHz": 0.147}, "H9": {"Vzz_1e21_V_per_m2": 2.76, "asymmetry": 0.03, "isotope": "2H", "quadrupole_coupling_size_MHz": 0.191, "highest_NQR_line_MHz": 0.145}, "H10": {"Vzz_1e21_V_per_m2": 2.85, "asymmetry": 0.03, "isotope": "2H", "quadrupole_coupling_size_MHz": 0.197, "highest_NQR_line_MHz": 0.149}, "C1": {"Vzz_1e21_V_per_m2": -6.2, "asymmetry": 0.05}, "C2": {"Vzz_1e21_V_per_m2": -6.34, "asymmetry": 0.06}, "C3": {"Vzz_1e21_V_per_m2": -6.21, "asymmetry": 0.07}, "C4": {"Vzz_1e21_V_per_m2": 2.24, "asymmetry": 0.47}, "C5": {"Vzz_1e21_V_per_m2": 2.82, "asymmetry": 0.23}, "C6": {"Vzz_1e21_V_per_m2": 2.66, "asymmetry": 0.19}, "C7": {"Vzz_1e21_V_per_m2": 2.32, "asymmetry": 0.45}, "C8": {"Vzz_1e21_V_per_m2": 2.55, "asymmetry": 0.21}, "C9": {"Vzz_1e21_V_per_m2": 3.21, "asymmetry": 0.21}, "C10": {"Vzz_1e21_V_per_m2": 2.97, "asymmetry": 0.18}, "C11": {"Vzz_1e21_V_per_m2": 2.95, "asymmetry": 0.23}, "C12": {"Vzz_1e21_V_per_m2": 1.05, "asymmetry": 0.3}, "O1": {"Vzz_1e21_V_per_m2": -0.81, "asymmetry": 0.59, "Vzz_axis": "at 87° to its shortest bond (to C)", "isotope": "17O", "quadrupole_coupling_size_MHz": 0.501, "highest_NQR_line_MHz": 0.142}, "O2": {"Vzz_1e21_V_per_m2": -0.54, "asymmetry": 0.68, "Vzz_axis": "at 80° to its shortest bond (to C)", "isotope": "17O", "quadrupole_coupling_size_MHz": 0.335, "highest_NQR_line_MHz": 0.093}, "O3": {"Vzz_1e21_V_per_m2": -0.96, "asymmetry": 0.51, "Vzz_axis": "at 81° to its shortest bond (to C)", "isotope": "17O", "quadrupole_coupling_size_MHz": 0.595, "highest_NQR_line_MHz": 0.17}, "S": {"Vzz_1e21_V_per_m2": -28.0, "asymmetry": 0.61, "isotope": "33S", "quadrupole_coupling_size_MHz": 47.0, "highest_NQR_line_MHz": 24.9}}}, "structure": {"cell": {"a": 6.447, "b": 8.739, "c": 10.038, "beta": 92.66}, "sites": [["Cr", "2a", 0.0385, -0.0014, 0.2395], ["H", "2a", 0.08, 0.2644, 0.5131], ["H", "2a", 0.1888, 0.3504, 0.0991], ["H", "2a", 0.2247, 0.967, 0.5201], ["H", "2a", 0.3033, 0.7516, 0.3669], ["H", "2a", 0.3586, 0.0703, 0.0421], ["H", "2a", 0.3748, 0.8038, 0.1303], ["H", "2a", 0.3452, 0.3143, 0.5076], ["H", "2a", 0.4109, 0.8896, 0.7256], ["H", "2a", 0.4204, 0.8434, 0.8967], ["H", "2a", 0.4874, 0.5239, 0.1569], ["C", "2a", 0.0965, 0.5791, 0.9062], ["C", "2a", 0.1094, 0.3232, 0.7922], ["C", "2a", 0.1638, 0.5785, 0.6617], ["C", "2a", 0.2074, 0.2808, 0.4467], ["C", "2a", 0.2527, 0.1411, 0.3671], ["C", "2a", 0.26, 0.9895, 0.4174], ["C", "2a", 0.2804, 0.3357, 0.1924], ["C", "2a", 0.2903, 0.1704, 0.2328], ["C", "2a", 0.3057, 0.8687, 0.3314], ["C", "2a", 0.3369, 0.0482, 0.1467], ["C", "2a", 0.3465, 0.8982, 0.1964], ["C", "2a", 0.4972, 0.4027, 0.1811], ["O", "2a", 0.1848, 0.6321, 0.9987], ["O", "2a", 0.2077, 0.2144, 0.8152], ["O", "2a", 0.2841, 0.6383, 0.5966], ["S", "2a", 0.1359, 0.428, 0.324]], "relaxed_in": "r²SCAN+rVV10", "starting_structure": "a measured one from the Crystallography Open Database"}, "ground_state": {"method": "r²SCAN+rVV10", "program": "dft", "energy_above_hull_meV_per_atom": 277, "magnetic_order": "none"}, "notes_on_the_results": {"notes": ["By Löwdin's projections, O1's p orbital along the axis of Vzz holds 1.54 electrons, and the two across it 1.54 each on average; O2's p orbital along the axis of Vzz holds 1.53 electrons, and the two across it 1.54 each on average; O3's p orbital along the axis of Vzz holds 1.54 electrons, and the two across it 1.54 each on average. These counts move charge from anions to cations, so they compare only between sites with like neighbours, and to about 0.03 electron. In our tests an imbalance of under 0.2 electron followed the gradient poorly."]}, "run_times": {"this_property": ["r²SCAN+rVV10 single point with electric field gradients (54 atoms, 72 k-points): 29 s on 16 vCPUs (AMD EPYC).", "r²SCAN+rVV10 single point (54 atoms, 72 k-points): 46 s on 16 vCPUs (Intel Xeon).", "Together these used 20 vCPU-minutes."]}}